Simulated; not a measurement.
{"formula": "Ca2PdO4", "space_group": "Pbam", "property": "point defect", "of": {"defect": "interstitial Pd"}, "method": {"name": "r²SCAN supercell at one k-point, searched from several starting structures in PBEsol, corrected for its size, and set against HSE06's band edges", "program": "VASP 6.6.1, with our DFT code for the band edges and the permittivity, and pydefect 0.10.1 for the correction"}, "notes": ["Charges from +4 to −2 were calculated, in a supercell of 84 atoms whose images lie 11.0 Å apart. There, at one mean-value k-point, away from Γ, VASP relaxed 14 defect structures with PBEsol, and then, with r²SCAN, the best at each charge that the defect held. A relaxation stops, often at its first step in the second functional, once it is predicted to gain under 4 meV more in the first or 8 meV in the second, and that gain is counted. One that runs out of steps may have up to 50 meV left. The size correction (after Kumagai and Oba) uses a static permittivity of 11.3 to 13.7 by axis.", "Where Pd has a partly filled d or f shell, its levels are less sure, since r²SCAN misplaces such a shell."], "caution": "The crystal's structure or ground state is in some doubt; see the notes after the results.", "structure": {"cell": {"a": 5.756, "b": 9.422, "c": 3.204}, "sites": [["Ca", "4g", 0.0825, 0.3151, 0], ["Pd", "2b", 0, 0, 0.5], ["O", "4g", 0.213, 0.0488, 0], ["O", "4h", 0.1334, 0.8029, 0.5]], "relaxed_in": "r²SCAN", "starting_structure": "a calculated one from the Open Quantum Materials Database"}, "values": {"host_band_gap_eV": 2.44, "stable_charges": [2, 1, 0], "transition_levels": [{"charges": "+2/+1", "above_valence_band_eV": 0.7, "below_conduction_band_eV": 1.74}, {"charges": "+1/0", "above_valence_band_eV": 1.47, "below_conduction_band_eV": 0.97}], "formation_energy_with_fermi_level_at_valence_band_top_eV": {"+2": 1.95, "+1": 2.65, "0": 4.12}, "formation_energy_with_fermi_level_in_mid_gap_eV": 3.87, "growth_for_these_energies": {"chemical_potentials_from_elements_at_0_K_eV": {"Pd": -0.86}, "in_equilibrium_with": ["solid Ca₄PdO₆ from the Materials Project", "solid CaPd₃O₄ from the Materials Project"]}, "unpaired_electrons": {"+2": 0, "+1": 1, "0": 0}, "capture_of_a_carrier": {"charge_before": 0, "captures": "hole", "zero_phonon_line_eV": 1.47, "relaxation_energy_eV": 0.31, "mean_phonon_energy_meV": 51, "huang_rhys_factor": 6.0, "classical_barrier_to_nonradiative_capture_eV": 1.09, "emission_peak_if_radiative_eV": 1.16, "emission_width_at_300_K_eV": 0.34}}, "ground_state": {"method": "r²SCAN", "program": "our DFT code", "energy_above_hull_meV_per_atom": 0, "magnetic_order": "none"}, "notes_on_the_results": {"notes": ["Aligned by the mean electrostatic potential, HSE06's valence-band top lies 0.99 eV below r²SCAN's, and its conduction-band bottom 0.42 eV above r²SCAN's, whose gap is 1.03 eV with the supercell's settings. Unless it is said below, a deep level stays put while those edges move, so its depth changes by that edge's shift.", "At a charge of +2, it has 4 O at 2.15 Å. At a charge of +1, with one unpaired electron and 47% of the atoms' spin on one Pd, it has 4 O at 2.22 Å and 4 Ca at 2.67 Å. At a charge of 0, it has 4 O at 2.24 Å and 4 Ca at 2.64 Å.", "By these energies the crystal can't form from O₂ at 1000 K and 1 bar (−1.10 eV for O), so the growth that needs the least of that gas is taken, whether or not it is the best. From its element at 0 K, whatever else that would form, it costs 0.86 eV less.", "At a charge of 0 the defect can capture a hole from the valence-band top, which frees 1.47 eV. The atoms then move, by 1.0 amu^½ Å in mass-weighted distance, and give 0.31 eV to phonons, so the emission peaks at 1.16 eV. Of that relaxation, 0.19 eV is the correction for the cell's size, mostly for the ions' polarisation beyond it. The motion and its forces are only those within the cell. By the forces that set off that motion, the phonons' mean energy is 51 meV, and so the Huang–Rhys factor is 6.0. That makes the band 0.30 eV wide at half its height in the cold, and 0.34 eV at 300 K. The two states' parabolas cross 1.1 eV up, which is the classical barrier to capture without light. Any error in HSE06's gap passes into these energies. Stiff modes rule the phonons' mean energy, so the Huang–Rhys factor is a lower bound. This isn't the light of a transition within Pd's own d or f shells, which wasn't calculated. In our tests in GaN, this method's emission peaks were 0.15 to 0.9 eV too low.", "The level (+2/+1) lies inside r²SCAN's own valence band, and would leave the gap if it moved with that edge to HSE06's. Each charge's spin was chosen at a k-point that splits degenerate levels, and in PBEsol unless another came close there, so a higher one may be the true one. Only its likeliest places were calculated, so a lower one may have been missed. Only the nearest neighbours are listed, so longer bonds may be left out. In such a compound of Pd, HSE06's gap may be too wide as well as too narrow, and the levels' depths err with it. The edges' error also passes into the formation energies of charged states, and of those with a shallow or localised carrier.", "The remaining notes are on the crystal's structure and ground state.", "In our tests on compounds of Rh, Ir, Pd, Pt or Au with oxygen or a halogen, so narrow a gap in r²SCAN was typically 45 to 65% narrower than HSE06's, which may itself be too wide."], "on_the_method": {"known_error": "This sort of defect wasn't checked systematically, but donors' levels deeper than 0.1 eV were 0.4 eV from measured ones on average, and anion vacancies' 0.6 eV; formation energies were 0.5 eV off for Schottky and Frenkel pairs, nearly all in halides, and a like calculation of neutral oxygen vacancies was 0.8 eV off."}}, "run_times": {"this_property": ["Our DFT code, r²SCAN single point (14 atoms, 60 k-points): 8 s on 4 vCPUs (AMD EPYC).", "Our DFT code, HSE06 single point with band energies (14 atoms, 135 k-points, bands at 3 k-points): 88 s on 16 vCPUs (AMD EPYC).", "Our DFT code, r²SCAN single point with band energies (14 atoms, 135 k-points, bands at 4 k-points): 10 s on 4 vCPUs (AMD EPYC).", "Our DFT code, r²SCAN DFPT Γ-point phonons, permittivity and Born charges with their ground state (14 atoms, 120 k-points, further k-points of its own for the field's response): 54 s on 16 vCPUs (AMD EPYC).", "pydefect, finite-size charge corrections, 15 runs: 2 s each on 4 vCPUs, summing to 30 s.", "Its runs, timed or not, include those on the perfect crystal, and any on an element, but not those behind its hull of competing phases."]}}